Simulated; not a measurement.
{"formula": "Zr2FeRu", "space_group": "P4/mmm", "property": "Mössbauer parameters", "of": {"nucleus": "99Ru"}, "method": {"name": "r²SCAN", "program": "dft", "known_error": "In our tests its isomer shifts missed 11 measured ones by 0.06 mm/s on average, of a range of 1.9."}, "notes": ["The parameters are for atoms at rest. Velocities are for the γ ray of 89.4 keV. The coupling is eQVzz, for the excited level's tabulated quadrupole moment Q of +231 mb (Stone, IAEA, INDC(NDS)-0833, 2021).", "The hyperfine field rests on the calculated magnetic order, leaves out its orbital and dipolar parts, which can be as large, and isn't given as a value. In our tests on two oxides, with parallel spins, it was 0.9 and 2.9 times the measured one.", "The isomer shift is against Ru metal, from the density at the nucleus by a straight line that is fitted to the measured shifts of 11 sites. Four of those are complex ions, which we calculated in salts of our own choice. We haven't compared this nucleus's calculated couplings with measured ones.", "The gradients are those of the magnetic state, whose order, uneven filling of the orbitals or slight distortion can give a site a gradient or an asymmetry that the structure's symmetry forbids.", "The remaining notes are on the crystal's structure and ground state.", "r²SCAN puts the magnetic metals Cr, Fe and Co too low in energy beside many of their compounds, so one that has been made can seem unstable, most of all where that element is among its competing phases.", "r²SCAN can give a metal moments that are too large, or that the real one lacks, and can choose the wrong order."], "caution": "Some of these results are doubtful; see the notes after them.", "values": {"sites": {"Ru": {"isomer_shift_mm_per_s": -0.01, "quadrupole_coupling_mm_per_s": 0.03, "contact_hyperfine_field_T": null}}}, "structure": {"cell": {"a": 3.233, "c": 6.415}, "sites": [["Zr", "2g", 0, 0, 0.2443], ["Fe", "1c", 0.5, 0.5, 0], ["Ru", "1d", 0.5, 0.5, 0.5]], "relaxed_in": "r²SCAN", "starting_structure": "a calculated one from the Alexandria database"}, "ground_state": {"method": "r²SCAN", "program": "dft", "energy_above_hull_meV_per_atom": 60, "magnetic_order": "antiferromagnetic"}, "notes_on_the_results": {"notes": ["At Ru, a coarser mesh of k-points changes the quadrupole coupling by 0.01 mm/s.", "So its gradient, in 10²¹ V/m², isn't given as a value: Vzz = +0.42 along c and η = 0.", "At Ru the calculation gives a contact hyperfine field of zero.", "By Löwdin's projections, Ru's d orbitals hold 7.44 electrons, and dxy + dx²−y² − (dxz + dyz)/2 − dz² is +0.01, with z along the axis of Vzz. These counts move charge from anions to cations, so they compare only between sites with like neighbours, and to about 0.03 electron. A positive imbalance makes Vzz more positive, but uneven p orbitals, which aren't counted, often outweigh it."]}, "run_times": {"this_property": ["r²SCAN single point with electric field gradients, 2 runs (8 atoms, spin-polarised): 56 s (1,452 k-points) and 88 s (2,888 k-points) on 16 vCPUs (AMD EPYC).", "r²SCAN single point (8 atoms, 1,734 k-points, spin-polarised): 62 s on 16 vCPUs (AMD EPYC).", "Together these used 55 vCPU-minutes."]}}